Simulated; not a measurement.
{"formula": "CdInF5", "space_group": "C2/c", "property": "refractive index and optical absorption", "method": {"name": "r²SCAN by independent particles, moved to HSE06's gap, without excitons, local fields, phonons or spin–orbit coupling", "program": "dft", "known_error": "In our tests on 54 crystals with direct gaps over 1.2 eV, it missed the refractive index measured below the gap by 3% on average, while Abbe numbers were about a quarter too high, and absorption near the edge was often only half the measured."}, "notes": ["The onsets rest on HSE06's gap, which is too narrow in such halides, and leave out excitons, which lower a real edge and so take back part of that error. In our tests on five, that gap lay from 1.5 eV under the measured edge of absorption to 0.3 above it.", "The remaining notes are on the crystal's structure and ground state.", "The gap of a halide in r²SCAN is typically 25 to 35% too narrow, by our tests."], "values": {"refractive_index_at_long_wavelengths": 1.47, "electronic_permittivity": 2.17, "refractive_index_at_589_nm": 1.48, "refractive_index_at_589_nm_by_polarisation": {"along c": 1.47, "along b": 1.49, "perpendicular to the bc plane": 1.49}, "birefringence_at_long_wavelengths": 0.016, "birefringence_at_589_nm": 0.017, "abbe_number": 66, "onset_of_direct_absorption_at_1_per_μm_eV": 6.26, "onset_above_band_gap_eV": 0.86, "onset_of_direct_absorption_at_10_per_μm_eV": 7.11, "direct_absorption_at_589_nm_per_μm": 0, "efficiency_of_an_ideal_solar_cell_0.5_μm_thick_by_direct_absorption_percent": 0.0}, "structure": {"cell": {"a": 9.194, "b": 6.66, "c": 7.942, "beta": 115.26}, "sites": [["Cd", "4e", 0, 0.463, 0.25], ["In", "4a", 0, 0, 0], ["F", "4e", 0, 0.1045, 0.25], ["F", "8f", 0.0231, 0.3055, 0.9687], ["F", "8f", 0.2426, 0.0422, 0.632]], "relaxed_in": "r²SCAN", "starting_structure": "a calculated one from the Alexandria database"}, "ground_state": {"method": "r²SCAN", "program": "dft", "energy_above_hull_meV_per_atom": 48, "magnetic_order": "none"}, "notes_on_the_results": {"notes": ["Every transition is moved up by 1.32 eV, which makes the least direct gap 5.40 eV, as in HSE06. That is also its band gap.", "The transition across r²SCAN's least direct gap, at Γ, is forbidden or nearly so: its Kane energy 2|p|²/m is under 0.01 eV. The first transition at that point whose mean Kane energy is 1 eV or more lies 0.84 eV higher.", "Direct absorption that is under 1 per μm, but can still matter in a thick piece, begins at the least direct gap of 5.40 eV.", "Some polarisation reaches 1 per μm at 6.23 eV, and at 6.44 eV all of them do, a spread of 0.21 eV. The first polarisation lies along b and the last nearly perpendicular to the bc plane, 90° apart.", "Up to 12 eV, the mean ε₂, smoothed by 0.1 eV, has a peak of 1.3 at 9.7 eV."]}, "run_times": {"this_property": ["HSE06 single point with band energies (14 atoms, 30 k-points, bands at 4 k-points): 17 s on 16 vCPUs (AMD EPYC).", "r²SCAN single point with independent-particle optics (14 atoms, 75 k-points, 114 bands, k·p interpolation between the k-points): 56 s on 4 vCPUs (Intel Xeon).", "r²SCAN single point with independent-particle optics (14 atoms, 75 k-points, 1 k-point for the optics, 26 empty bands): 21 s on 4 vCPUs (Intel Xeon).", "Together these used 9.7 vCPU-minutes."]}}